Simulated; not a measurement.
{"material": "amorphous Si₅₀C₃₆N₁₄ at 2.302 g/cm³", "nominal_atomic_percent": {"C": 36.0, "N": 14.0, "Si": 50.0}, "how_its_cells_were_made": "Learned potentials (NEPs) cooled 6 melts of about 100 atoms (starting temperature 3300 to 4000 K) at 29 to 560 K/ps, at the stated density. Of several coolings of each, the amorphous one of lowest energy was annealed by the learned potential PET-MAD. The amorphous ones were 6 from the NEP fitted to PBEsol. VASP, in r²SCAN+rVV10 without spin, then relaxed each glass's atoms at 0 K. Springs hindered gas molecules from forming while it was hot. The density is an input. So fast a quench leaves far more dangling bonds than a real film has, and the composition may really crystallise or unmix.", "cell": "Number 4 of 5. One cell's values scatter about the glass's.", "atoms_in_the_cell": {"C": 36, "N": 14, "Si": 50}, "structure": {"method": "A learned potential's quench, last relaxed in r²SCAN+rVV10 by our DFT code.", "cubic_cell_side_angstrom": 11.361, "positions_angstrom": {"C": [[7.8, 7.96, 4.46], [0.89, 0.55, 1.16], [4.11, 7.24, 0.46], [7.06, 4.43, 4.68], [1.28, 5.81, 7.18], [5.28, 4.22, 0.23], [1.57, 4.6, 9.74], [2.35, 7.69, 9.61], [1.46, 10.48, 4.02], [7.71, 0.98, 9.34], [4.77, 0.26, 9.31], [4.69, 11.24, 4.16], [10.03, 6.82, 5.57], [10.45, 1.04, 3.22], [4.24, 5.76, 8.83], [1.66, 10.83, 9.56], [9.19, 1.34, 0.26], [3.6, 6.92, 5.75], [1.0, 8.78, 6.76], [7.39, 0.54, 4.33], [1.21, 5.29, 4.01], [5.84, 1.64, 6.65], [3.33, 8.53, 3.02], [6.35, 9.37, 2.05], [9.4, 5.51, 2.83], [1.07, 8.86, 0.94], [6.56, 6.97, 6.75], [4.11, 5.25, 3.13], [6.15, 9.94, 6.84], [2.69, 2.2, 7.92], [6.02, 0.94, 0.98], [6.8, 6.19, 2.04], [2.43, 2.09, 3.01], [11.03, 7.98, 3.21], [11.21, 1.98, 9.06], [5.51, 8.54, 9.21]], "N": [[3.36, 9.59, 7.61], [5.13, 2.64, 4.16], [3.2, 1.54, 11.09], [9.65, 10.15, 1.55], [7.76, 10.21, 10.87], [10.02, 10.12, 5.13], [7.63, 3.31, 1.88], [5.4, 3.09, 8.77], [3.6, 10.32, 0.57], [0.75, 0.24, 6.78], [10.0, 11.02, 9.1], [4.6, 4.4, 6.24], [9.08, 7.9, 0.86], [1.82, 3.84, 1.25]], "Si": [[2.06, 5.79, 5.55], [9.6, 1.33, 9.74], [4.92, 4.32, 9.83], [4.23, 7.09, 3.91], [6.88, 8.55, 8.05], [4.31, 7.41, 9.86], [8.35, 10.4, 9.2], [3.8, 1.53, 4.11], [3.0, 0.91, 9.38], [0.2, 0.24, 8.58], [1.19, 3.09, 8.85], [8.55, 6.53, 1.67], [6.19, 8.49, 5.58], [10.33, 0.42, 1.45], [4.51, 0.34, 11.28], [10.58, 8.66, 1.52], [9.3, 0.13, 4.26], [1.54, 5.04, 0.07], [0.95, 0.71, 3.08], [2.12, 2.05, 1.09], [2.12, 7.4, 0.12], [6.11, 1.45, 8.57], [5.06, 5.71, 1.39], [8.12, 9.39, 0.95], [0.41, 10.24, 5.66], [4.36, 8.91, 1.4], [6.48, 7.76, 3.15], [9.33, 2.94, 1.3], [0.14, 7.1, 6.66], [5.14, 4.36, 4.49], [2.27, 5.98, 8.74], [2.31, 4.22, 2.95], [7.55, 0.56, 11.18], [7.94, 6.36, 5.54], [1.76, 10.51, 0.18], [4.86, 6.02, 7.0], [6.01, 11.34, 5.67], [6.15, 11.17, 2.84], [2.95, 8.68, 6.19], [2.14, 1.22, 6.44], [6.19, 2.85, 1.05], [7.75, 4.71, 2.98], [9.66, 8.41, 4.57], [6.68, 2.39, 5.02], [10.86, 6.11, 3.8], [4.89, 9.98, 8.32], [1.39, 8.86, 2.89], [4.52, 2.95, 7.24], [3.32, 9.93, 4.28], [1.97, 9.22, 8.57]]}}, "density": {"method": "It's an input.", "g_per_cm3": 2.3}, "pressure": {"method": "The static pressure at that density, in r²SCAN+rVV10 by our DFT code.", "known_error": "It was within 1.5 GPa of VASP's in 19 films. It depends on the quench, and isn't a prediction of a deposited film's stress.", "caution": "Some of these results are doubtful; see the notes after them.", "gpa": -11.7, "notes_on_the_results": {"caution": ["At this density the quenched network is strongly stretched, so the values below aren't those of a film that is free of stress."]}}, "thermal_conductivity": {"method": "Calculated by the harmonic theory of Allen and Feldman, in r²SCAN+rVV10 without spin, by our plane-wave PAW DFT code. That relaxed the cell's atoms again at its volume, to 0.003 eV/Å, and found its force constants by perturbation theory, at 500 eV and the k-point (¼, ¼, ¼). They were interpolated to 4×4×4 wavevectors, with the long-ranged forces of the Born charges. A mode's diffusivity sums its couplings to the others by the heat flux, and we gave that sum's delta function a Gaussian's standard deviation of 1.6 meV, which is four spacings of the lower half of the modes. The modes have Bose–Einstein statistics, and the structure is frozen at every temperature. Anharmonicity, the long free paths of sound waves, any electrons' heat and a film's interfaces are left out.", "known_error": "It failed its check, and can read far too low. For 17 films of silicon nitride, silicon and carbon at room temperature, it gave a median 0.7 of the measured value, and 0.4 to 1.0 for eight in ten. It told them apart no better than one constant does. Hydrogenated silicon came out at a third of the measured value, and a bulk diamond-like carbon at under a tenth. Three carbon films read 0.8 to 1.5 at room temperature, and 0.4 to 0.9 at 100 K.", "cautions": ["Some of these results are doubtful; see the notes after them."], "at_300_k_w_per_m_k": 0.955, "along_x_y_and_z_at_300_k_w_per_m_k": [0.947, 0.973, 0.945], "by_temperature_w_per_m_k": {"100 K": 0.406, "150 K": 0.622, "200 K": 0.774, "250 K": 0.88, "300 K": 0.955, "400 K": 1.05, "500 K": 1.1, "600 K": 1.13}, "notes_on_the_results": {"cautions": ["In this cell, halving or doubling the Gaussian changes the value at 100 K by 17%."]}}, "dielectric_response": {"method": "Perturbation theory in r²SCAN+rVV10 by our DFT code, on a shifted 2×2×2 mesh, with the ions' part from the harmonic modes at Γ. One soft mode can dominate that part in a cell.", "known_error": "These weren't checked against measurements, and defect levels in a quenched cell's gap can inflate them. In 16 cells the electronic constant was a median 7% above that of a method in VASP, and the static one 11%.", "electronic_dielectric_constant": 8.21, "static_dielectric_constant": 13.0, "mean_born_charges_e": {"C": -2.57, "N": -2.86, "Si": 2.65}}, "notes_on_the_results": {"remarks": ["At this density 1 of the 6 melts ended with a large hole, or with no network that runs through the cell in all three directions, and is left out.", "The cells that count have small voids, as 4% of their volume lies over 2.5 Å from any atom."]}, "run_times": ["r²SCAN+rVV10 relaxation, perturbation theory with a field and Allen–Feldman sums in our DFT code (100 atoms): 710 s on 16 vCPUs (Intel Xeon)."]}